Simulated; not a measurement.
{"series": "decomposition of an adsorbed fragment, as the top layers change (reaction: PHC(CH₃)₃* → PC(CH₃)₃* + H*; crystal: Si; face: (001)-2×1; cover of the other sites: none; site: the two atoms of one dimer; other atom's group: H)", "what_changes": "the top layers", "about": "These values are gathered from the members' own records, and the series may have further members that aren't given here. A pair of members is compared in the methods that have both. The methods disagree on it if two put it in opposite orders, each by more than any stated margin, and it's otherwise too close to tell if one is within that margin. Signs are counted likewise. A percentage is null where the mean size is within the margin. Agreement between methods doesn't show that they're right.", "quantities": [{"quantity": "the barrier from the lowest earlier minimum on the surface to the saddle, in eV", "methods_and_checks": ["Plane-wave PAW DFT on slabs in the DFT code, with no zero-point terms. A learned potential proposed the structures, r²SCAN+rVV10 converged them, and any other method is a single point on those. This sort of step missed our check against measurements. Against a barrier that we estimated from the measured lifetime of SiH₃ on Si(001) and an assumed prefactor, with zero-point terms added and the lowest of our mechanisms, r²SCAN+rVV10 was 0.34 eV too low (36% of its size). On the same structures the error was 0.34 eV (37%) in HSE06-D3(BJ), 0.53 eV (56%) in rev-vdW-DF2, 0.40 eV (43%) in RPBE. RPBE has no dispersion term, so can put a state that dispersion binds, as it does a large adsorbed molecule, far too high. The methods' agreement is therefore also counted without it."], "members": [{"member": "the crystal's own, at the two atoms of one dimer (Si–PHC(CH₃)₃ and Si–H)", "note": "Its own record lists a doubt.", "r²SCAN+rVV10": 0.93, "HSE06-D3(BJ)": 1.12, "rev-vdW-DF2": 0.91, "RPBE": 0.73}, {"member": "with its top layer of Ge, at the two atoms of one dimer (Ge–PHC(CH₃)₃ and Ge–H)", "r²SCAN+rVV10": 1.31, "HSE06-D3(BJ)": 1.47, "rev-vdW-DF2": 1.29, "RPBE": 1.2}], "agreement": {"margin": 0.03, "all methods but RPBE": {"on_each_member's_sign": {"agree": 2, "disagree": 0}, "on_each_pair's_order": {"agree": 1, "disagree": 0}}, "all methods": {"on_each_member's_sign": {"agree": 2, "disagree": 0}, "on_each_pair's_order": {"agree": 1, "disagree": 0}}, "HSE06-D3(BJ) against r²SCAN+rVV10": {"on_each_member's_sign": {"agree": 2, "disagree": 0}, "on_each_pair's_order": {"agree": 1, "disagree": 0}, "mean_difference": 0.175, "mean_absolute_difference_as_percent_of_the_mean_size": 15.6, "mean_absolute_difference_in_changes_between_members_as_percent_of_their_mean_size": 7.9}, "rev-vdW-DF2 against r²SCAN+rVV10": {"on_each_member's_sign": {"agree": 2, "disagree": 0}, "on_each_pair's_order": {"agree": 1, "disagree": 0}, "mean_difference": -0.02, "mean_absolute_difference_as_percent_of_the_mean_size": 1.8, "mean_absolute_difference_in_changes_between_members_as_percent_of_their_mean_size": 0.0}, "RPBE against r²SCAN+rVV10": {"on_each_member's_sign": {"agree": 2, "disagree": 0}, "on_each_pair's_order": {"agree": 1, "disagree": 0}, "mean_difference": -0.155, "mean_absolute_difference_as_percent_of_the_mean_size": 13.8, "mean_absolute_difference_in_changes_between_members_as_percent_of_their_mean_size": 23.7}}}, {"quantity": "the largest rise on the whole way from the reactants to the products, any desorption included, in eV", "methods_and_checks": ["Plane-wave PAW DFT on slabs in the DFT code, with no zero-point terms. A learned potential proposed the structures, r²SCAN+rVV10 converged them, and any other method is a single point on those. This sort of step missed our check against measurements. Against a barrier that we estimated from the measured lifetime of SiH₃ on Si(001) and an assumed prefactor, with zero-point terms added and the lowest of our mechanisms, r²SCAN+rVV10 was 0.34 eV too low (36% of its size). On the same structures the error was 0.34 eV (37%) in HSE06-D3(BJ), 0.53 eV (56%) in rev-vdW-DF2, 0.40 eV (43%) in RPBE. RPBE has no dispersion term, so can put a state that dispersion binds, as it does a large adsorbed molecule, far too high. The methods' agreement is therefore also counted without it."], "members": [{"member": "the crystal's own, at the two atoms of one dimer (Si–PHC(CH₃)₃ and Si–H)", "note": "Its own record lists a doubt.", "r²SCAN+rVV10": 0.93, "HSE06-D3(BJ)": 1.12, "rev-vdW-DF2": 0.91, "RPBE": 0.73}, {"member": "with its top layer of Ge, at the two atoms of one dimer (Ge–PHC(CH₃)₃ and Ge–H)", "r²SCAN+rVV10": 1.31, "HSE06-D3(BJ)": 1.47, "rev-vdW-DF2": 1.29, "RPBE": 1.2}], "agreement": {"margin": 0.03, "all methods but RPBE": {"on_each_member's_sign": {"agree": 2, "disagree": 0}, "on_each_pair's_order": {"agree": 1, "disagree": 0}}, "all methods": {"on_each_member's_sign": {"agree": 2, "disagree": 0}, "on_each_pair's_order": {"agree": 1, "disagree": 0}}, "HSE06-D3(BJ) against r²SCAN+rVV10": {"on_each_member's_sign": {"agree": 2, "disagree": 0}, "on_each_pair's_order": {"agree": 1, "disagree": 0}, "mean_difference": 0.175, "mean_absolute_difference_as_percent_of_the_mean_size": 15.6, "mean_absolute_difference_in_changes_between_members_as_percent_of_their_mean_size": 7.9}, "rev-vdW-DF2 against r²SCAN+rVV10": {"on_each_member's_sign": {"agree": 2, "disagree": 0}, "on_each_pair's_order": {"agree": 1, "disagree": 0}, "mean_difference": -0.02, "mean_absolute_difference_as_percent_of_the_mean_size": 1.8, "mean_absolute_difference_in_changes_between_members_as_percent_of_their_mean_size": 0.0}, "RPBE against r²SCAN+rVV10": {"on_each_member's_sign": {"agree": 2, "disagree": 0}, "on_each_pair's_order": {"agree": 1, "disagree": 0}, "mean_difference": -0.155, "mean_absolute_difference_as_percent_of_the_mean_size": 13.8, "mean_absolute_difference_in_changes_between_members_as_percent_of_their_mean_size": 23.7}}}, {"quantity": "the reaction energy, in eV", "methods_and_checks": ["Plane-wave PAW DFT on slabs in the DFT code, with no zero-point terms. A learned potential proposed the structures, r²SCAN+rVV10 converged them, and any other method is a single point on those. This sort of step missed our check against measurements. Against a barrier that we estimated from the measured lifetime of SiH₃ on Si(001) and an assumed prefactor, with zero-point terms added and the lowest of our mechanisms, r²SCAN+rVV10 was 0.34 eV too low (36% of its size). On the same structures the error was 0.34 eV (37%) in HSE06-D3(BJ), 0.53 eV (56%) in rev-vdW-DF2, 0.40 eV (43%) in RPBE. RPBE has no dispersion term, so can put a state that dispersion binds, as it does a large adsorbed molecule, far too high. The methods' agreement is therefore also counted without it."], "members": [{"member": "the crystal's own, at the two atoms of one dimer (Si–PHC(CH₃)₃ and Si–H)", "note": "Its own record lists a doubt.", "r²SCAN+rVV10": -0.67, "HSE06-D3(BJ)": -0.57, "rev-vdW-DF2": -0.57, "RPBE": -0.74}, {"member": "with its top layer of Ge, at the two atoms of one dimer (Ge–PHC(CH₃)₃ and Ge–H)", "r²SCAN+rVV10": -0.06, "HSE06-D3(BJ)": 0.01, "rev-vdW-DF2": 0.05, "RPBE": -0.09}], "agreement": {"margin": 0.03, "all methods but RPBE": {"on_each_member's_sign": {"agree": 1, "disagree": 1}, "on_each_pair's_order": {"agree": 1, "disagree": 0}}, "all methods": {"on_each_member's_sign": {"agree": 1, "disagree": 1}, "on_each_pair's_order": {"agree": 1, "disagree": 0}}, "HSE06-D3(BJ) against r²SCAN+rVV10": {"on_each_member's_sign": {"agree": 1, "disagree": 0, "too_close_to_tell": 1}, "on_each_pair's_order": {"agree": 1, "disagree": 0}, "mean_difference": 0.085, "mean_absolute_difference_as_percent_of_the_mean_size": 23.3, "mean_absolute_difference_in_changes_between_members_as_percent_of_their_mean_size": 4.9}, "rev-vdW-DF2 against r²SCAN+rVV10": {"on_each_member's_sign": {"agree": 1, "disagree": 1}, "on_each_pair's_order": {"agree": 1, "disagree": 0}, "mean_difference": 0.105, "mean_absolute_difference_as_percent_of_the_mean_size": 28.8, "mean_absolute_difference_in_changes_between_members_as_percent_of_their_mean_size": 1.6}, "RPBE against r²SCAN+rVV10": {"on_each_member's_sign": {"agree": 2, "disagree": 0}, "on_each_pair's_order": {"agree": 1, "disagree": 0}, "mean_difference": -0.05, "mean_absolute_difference_as_percent_of_the_mean_size": 13.7, "mean_absolute_difference_in_changes_between_members_as_percent_of_their_mean_size": 6.6}}}]}